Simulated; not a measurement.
{"formula": "Cu2HgSnTe4", "space_group": "I-42m", "property": "point defect", "of": {"defect": "Sn on Cu's site"}, "method": {"name": "r²SCAN+rVV10 supercell at one k-point, searched from several starting structures in PBEsol, corrected for its size, and set against HSE06's band edges", "program": "VASP 6.6.1, with our DFT code for the band edges and the permittivity, and pydefect 0.10.1 for the correction", "known_error": "This sort of defect wasn't checked systematically, but donors' levels deeper than 0.1 eV were 0.4 eV from measured ones on average, and anion vacancies' 0.6 eV; formation energies were 0.5 eV off for Schottky and Frenkel pairs, nearly all in halides, and a like calculation of neutral oxygen vacancies was 0.8 eV off; those tests had no host whose gap r²SCAN closes."}, "notes": ["Charges from +3 to +1 were calculated, in a supercell of 48 atoms whose images lie 11.6 Å apart. There, at one mean-value k-point, away from Γ, VASP relaxed nine defect structures with PBEsol, and then, with r²SCAN+rVV10, the best at each charge that the defect held. A relaxation stops, often at its first step in the second functional, once it is predicted to gain under 4 meV more in the first or 8 meV in the second, and that gain is counted. One that runs out of steps may have up to 50 meV left. The size correction (after Kumagai and Oba) uses a static permittivity of 13.0 to 14.7 by axis, from our DFT code's perturbation theory with r²SCAN. That functional gives this crystal next to no gap, so the permittivity is a rough one, from a coarse k-mesh that avoids the points of high symmetry, and with the response to a field in HSE06.", "The remaining notes are on the crystal's structure and ground state.", "r²SCAN+rVV10 puts Cu's and Ag's filled d levels too high, so such a compound's gap is typically 0.6 to 1.1 eV too narrow, and can close."], "caution": "Some of these results are doubtful; see the notes after them.", "structure": {"cell": {"a": 6.22, "c": 12.295}, "sites": [["Cu", "4d", 0, 0.5, 0.25], ["Hg", "2a", 0, 0, 0], ["Sn", "2b", 0, 0, 0.5], ["Te", "8i", 0.2476, 0.2476, 0.3574]], "relaxed_in": "r²SCAN+rVV10", "starting_structure": "a calculated one from the Materials Project"}, "values": {"host_band_gap_eV": 0.39, "stable_charges": [2, 1, 0], "further_charges_may_be_stable": true, "transition_levels": [{"charges": "+2/+1", "above_valence_band_eV": 0.0, "below_conduction_band_eV": 0.38}, {"charges": "+1/0", "above_valence_band_eV": 0.38, "below_conduction_band_eV": 0.01, "kind": "shallow donor"}], "formation_energy_with_fermi_level_at_valence_band_top_eV": {"+3": 1.2, "+2": 1.15, "+1": 1.15, "0": 1.53}, "formation_energy_with_fermi_level_in_mid_gap_eV": 1.34, "growth_for_these_energies": {"favours_the_defect": "most", "chemical_potentials_from_elements_at_0_K_eV": {"Sn": -0.35, "Cu": 0.0}, "in_equilibrium_with": ["solid HgTe from the Materials Project", "solid SnTe from the Materials Project"]}, "unpaired_electrons": {"+2": 1, "+1": 0}}, "ground_state": {"method": "r²SCAN+rVV10", "program": "our DFT code", "energy_above_hull_meV_per_atom": 2, "magnetic_order": "none"}, "notes_on_the_results": {"notes": ["Aligned by the mean electrostatic potential, HSE06's valence-band top lies 0.36 eV below r²SCAN+rVV10's, and its conduction-band bottom 0.12 eV above r²SCAN+rVV10's, whose bands overlap by 0.10 eV with the supercell's settings. Since its bands meet or nearly do, r²SCAN+rVV10's edges needn't be the same states as HSE06's, so whatever rests on them is rough. Spin–orbit coupling is left out, and may narrow that gap by up to a few tenths of an eV. Unless it is said below, a deep level stays put while those edges move, so its depth changes by that edge's shift.", "The level (+1/0) is shallow: no supercell had that charge, and a hydrogen-like model with a calculated band mass of 0.15 free-electron masses binds it by under 0.01 eV.", "At a charge of +2, with one unpaired electron and 74% of the atoms' spin on one Sn and four Te, it has 4 Te at 2.92 to 2.95 Å, where Cu had 4 Te at 2.57 Å. At a charge of +1, it has 3 Te at 2.88 to 3.00 Å, 1 Cu at 2.90 Å, 1 Hg at 3.20 Å and 1 Sn at 3.34 Å, where Cu had 4 Te at 2.57 Å (of which 1 Te is now 4.24 Å away), and lies 1.9 Å off the site.", "These energies put the crystal 2 meV per atom above its competing phases of other formulas, which is within the functional's error, so it is taken as level with them, which narrows the chemical potentials' range or fixes them.", "No run was made at a charge of 0, so a deeper state there isn't ruled out. No run was made at a negative charge, since the search stops where PBEsol shows no level of the defect's own for more electrons, so such a state isn't ruled out. That near the valence-band top, and at so high a charge, (+2/+1) may not lie in the gap at all, given the error of the correction for the cell's size. Not every starting structure settled in the search for a distortion that traps an electron at a charge of +3, so a lower state at a charge of +2 may have been missed.", "These further numbers aren't settled. At a charge of +2 the search for a trapped electron found one that is bound by 0.42 eV, but its level reached the gap's other edge, where this method can't follow it.", "At a charge of +3, where it isn't stable, the last carriers may be the band's own, which only so small a cell holds near the defect. The level (+2/+1) lies inside r²SCAN's own valence band, and would leave the gap if it moved with that edge to HSE06's. With so narrow a gap in r²SCAN the bands are far from parabolic, so the band mass is rough, and so is a shallow level's depth. Only the nearest neighbours are listed, so longer bonds may be left out."]}, "run_times": {"this_property": ["Our DFT code, r²SCAN single point, 2 runs (8 atoms): 10 s (36 k-points) and 32 s (392 k-points) on 4 vCPUs (Intel Xeon).", "Our DFT code, r²SCAN single point with band energies, 2 runs (8 atoms, 200 k-points): 13 s (bands at 100 k-points) and 20 s (bands at 301 k-points) on 16 vCPUs (AMD EPYC).", "Our DFT code, r²SCAN single point with band energies, 2 runs (8 atoms): 13 s (75 k-points, bands at 4 k-points) and 23 s (200 k-points, bands at 7 k-points) on 4 vCPUs (Intel Xeon).", "Our DFT code, HSE06 single point with band energies, 2 runs (8 atoms, 75 k-points): 35 s (bands at 1 k-point) and 80 s (bands at 3 k-points) on 16 vCPUs (AMD EPYC).", "Our DFT code, HSE06 single point (8 atoms, 75 k-points): 46 s on 16 vCPUs (AMD EPYC).", "Our DFT code, r²SCAN DFPT permittivity and Born charges with their ground state, stopped by an error (8 atoms, 32 k-points): 15 s on 16 vCPUs (AMD EPYC).", "Our DFT code, HSE06 DFPT permittivity and Born charges with their ground state (8 atoms, 32 k-points): 32 min on 16 vCPUs (AMD EPYC).", "Our DFT code, r²SCAN DFPT Γ-point phonons with their ground state (8 atoms, 32 k-points): 43 min on 4 vCPUs (Intel Xeon).", "pydefect, finite-size charge corrections, 18 runs: 2 to 4 s each on 4 vCPUs (AMD EPYC), summing to 47 s.", "Its runs, timed or not, include those on the perfect crystal, and any on an element, but not those behind its hull of competing phases."]}}